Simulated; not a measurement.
{"property": "adsorption energy", "adsorbate": "BuSH", "adsorbate_name": "butanethiol", "adsorbate_formula": "C4H10S", "surface": "bare β-Mo₂N(001)", "series": ["Adsorption of H2S and the thiols, RSH, on bare β-Mo₂N(001), changing the group R", "Adsorption of butyl compounds, BuX, on bare β-Mo₂N(001), changing the head group X", "Adsorption of BuSH on the bare (100) faces of cubic nitrides and carbides, changing the compound"], "definition": "The energy of the slab with one adsorbate, less those of the relaxed clean slab and the free adsorbate, so that a negative one means binding. It has no zero-point, thermal or spin–orbit term.", "method": "Plane-wave PAW DFT, with a dipole correction and Gaussian smearing of 0.2 eV, extrapolated to none. r²SCAN+rVV10 relaxed the slabs at a cutoff of 570 eV with a shifted 2×2 mesh, and their energies are single points with a Γ-centred 3×3 mesh. rev-vdW-DF2 and vdW-DF2 each relaxed the lowest structure and its references again, with no search of its own (so a looser form may be lower in it) and with the slab scaled to its own lattice, at 510 eV (570 for vdW-DF2). The free adsorbate is in a box, at Γ with 0.01 eV of smearing, relaxed from a conformer that the learned potential OrbMol chose. The DFT code's cutoffs are the middle of a smooth edge, and its single points have its search for lower electronic states. The slab's runs have no spin, though r²SCAN+rVV10 would lower the clean one's free energy at this smearing by 0.04 eV by making it magnetic, which is probably an artefact.", "slab": "The slab was cut from the bulk crystal, with 4 atomic layers. The lowest 2 are held at the bulk's places. The best arrangements from annealing with the learned potential PET-MAD-S were at most 0.01 eV lower in DFT. Its cell has 64 Mo and 32 N, and one adsorbate on one side, which is 0.69 per nm².", "search": "The learned potential PET-MAD with D3 and another learned potential proposed poses from 240 starts and 48 further moves. DFT took a few steps in 13 trials, and went on to relax 6. The search was for the whole molecule, and didn't look for its reactions, whose products may lie much lower. Starts were put in contact, so a barrier may lie between the gas and a structure here.", "known_errors": "Against 5 measured energies of small molecules on RuO₂, IrO₂ and TiN, r²SCAN+rVV10 failed our check. It missed them by 0.47 eV on average (41% of their mean), mostly binding too strongly. The other methods' errors in the energies were 31% in rev-vdW-DF2, 17% in vdW-DF2 and 36% in RPBE. None of those adsorbates had S. Against the RPA on its own structures, on Cu, Ru, Mo and TiN, r²SCAN+rVV10 bound molecules more strongly by 0.42 eV on average (44%, in 38 cases), and atoms and radicals by 0.45 eV (12%, in 17). rev-vdW-DF2 did so by 21% and 13%. In 70 random cases, two searches that were at least as thorough as this one differed by over 0.05 eV in five (by up to 1.2 eV, or about 50%), and in a sixth only one of them found a minimum with the molecule whole. So a lower structure is missed in a few per cent or more. In 25 cases, 1.3 to 2 times the area moved the energy by 0.02 eV on average (1%), and 0.19 at most. On ten metallic faces two more held layers moved CO's and O's energies by 0.06 eV on average (2%), and by 0.13 at most.", "notes": ["The energies here count from a higher, metastable form."], "adsorption_energy_eV": {"r²SCAN+rVV10": -1.63, "rev-vdW-DF2": -1.48, "vdW-DF2": -1.16}, "agreement": "The 3 functionals agree on the sign. They span 0.47 eV, or 29% of r²SCAN+rVV10's value.", "lower_product_from_another_start": {"about": "So in r²SCAN+rVV10 the whole adsorbate is at best metastable. The barrier to this wasn't calculated and may be high, and other products may lie lower.", "binding": "It is split into C4H9S (bonded to the surface's Mo) and H (bonded to the surface's Mo). Within the adsorbate 1 S–H bond opened.", "energy_from_the_same_zero_eV": {"r²SCAN+rVV10": -3.13, "rev-vdW-DF2": -2.96, "vdW-DF2": -2.05}}, "log10_of_the_desorption_rate_per_s": {"about": "Only an estimate, which takes the binding energy for the barrier. Its prefactor of 1e16 per second is assumed, and could be off by two or three powers of ten. Each 0.1 eV of error in the energy is about another, and r²SCAN+rVV10 mostly binds too strongly, so the true rate is probably higher, and may lie outside the range. A reaction may come first.", "150 °C": {"r²SCAN+rVV10": -3, "range_over_the_functionals": [-3, 2]}, "300 °C": {"r²SCAN+rVV10": 2, "range_over_the_functionals": [2, 6]}}, "in_r²SCAN+rVV10": {"geometry": {"about": "A bond here is a distance within 0.4 Å of the sum of two covalent radii, or 0.3 Å with H.", "binding": "Its S is bonded to 1 Mo of the surface.", "bonds_to_the_surface": {"adsorbate S (which had bonds to 1 C and 1 H) to surface Mo (which had 3 N among its neighbours)": {"ang": [2.51], "bond_index_ICOBI": [0.49]}}, "height_of_its_lowest_S_over_the_outermost_Mo_and_N_ang": 2.42, "its_most_changed_bonds_free_and_adsorbed_ang": {"S–C": [[1.82, 1.844]], "C–H": [[1.096, 1.109], [1.092, 1.101], [1.094, 1.097], [1.092, 1.095]]}, "angles_free_and_adsorbed_deg": {"at its bonded S": [[96.6], [95.3]]}, "largest_move_in_the_slab_but_for_H_ang": {"N": 0.09}, "shortest_distance_to_its_periodic_images_ang": 5.99}, "parts_of_the_energy_eV": {"straining_the_slab": 0.15, "straining_the_adsorbate": 0.04, "between_its_periodic_images_without_the_slab": 0.0, "joining_the_two_in_those_shapes": -1.82}, "rVV10's_term_within_the_whole_eV": -0.54, "bader_charges_e": {"net_on_the_adsorbate's_atoms": -0.08, "at_its_closest_bonds_before_and_after": {"adsorbate S (which had bonds to 1 C and 1 H)": [0.0, -0.06], "surface Mo (which had 3 N among its neighbours)": [0.94, 0.96]}}, "dipole_of_the_free_adsorbate_debye": 1.87, "work_function_clean_and_covered_eV": [3.79, 3.18], "d_band_centre_of_the_clean_site_from_the_fermi_level_eV": {"Mo": -0.35}, "other_relaxed_structures": [{"binding": "Its S is bonded to 1 Mo of the surface.", "closest_bonds": ["adsorbate S (which had bonds to 1 C and 1 H) to surface Mo (which had 3 N among its neighbours), 2.52 Å"], "energy_from_the_same_zero_eV": -1.6}, {"binding": "Its S is bonded to 1 Mo of the surface.", "closest_bonds": ["adsorbate S (which had bonds to 1 C and 1 H) to surface Mo (which had 3 N among its neighbours), 2.51 Å"], "energy_from_the_same_zero_eV": -1.56}], "structure": {"about": "In Å, from the slab's nearest atom, with z along the outward normal.", "cell_ang": [[12.014, 0.0, 0.0], [0.0, 12.014, 0.0], [0.0, 0.0, 27.0]], "adsorbate": ["C -2.21 0.16 3.61", "C -0.92 0.97 3.71", "C 0.30 0.17 3.29", "C 1.59 0.95 3.43", "S 3.07 0.15 2.67", "H -2.31 -0.28 2.61", "H -2.21 -0.68 4.31", "H -3.09 0.77 3.80", "H -0.79 1.33 4.73", "H -1.00 1.86 3.07", "H 0.36 -0.77 3.85", "H 0.18 -0.16 2.24", "H 1.83 1.12 4.48", "H 1.53 1.91 2.92", "H 2.82 -1.08 3.16"], "nearest_atoms_of_the_slab": ["Mo 0.00 0.00 0.00", "Mo 2.99 0.01 0.17", "Mo -3.01 0.01 0.10", "N 1.49 -1.53 0.34", "N -1.49 1.51 0.38", "N 4.54 1.53 0.32", "N -4.50 -1.50 0.40", "Mo 0.02 3.02 0.09", "Mo 3.02 3.01 0.00", "Mo -0.02 -3.04 0.10", "N 1.51 4.52 0.40", "Mo 3.01 -3.01 0.00", "Mo -3.00 -3.00 0.00", "Mo -2.99 3.01 0.00"]}}, "as_the_other_functionals_relaxed_it": {"rev-vdW-DF2": {"lattice_longer_by_percent": 0.3, "bond_from_its_S_to_Mo_ang": 2.51}, "vdW-DF2": {"lattice_longer_by_percent": 2.9, "bond_from_its_S_to_Mo_ang": 2.61}}, "orbital_levels_from_the_vacuum_eV": {"about": "An empty level within 1.2 eV of the vacuum is left out.", "r²SCAN+rVV10": {"free_adsorbate": {"highest_filled": -5.72}}}, "runs_below": "They are those on the slab with its adsorbate, and any that ran out of memory. The references' had like inputs, and are left out with their warnings. The first steps were stopped after six on purpose, which the DFT code can call a failure.", "run_times": ["relaxations with a learned potential, and not DFT (111 atoms): 34 s on one shared H100.", "search for poses with the learned potential PET-MAD-S 1.6.0 and D3 (111 atoms): 1,320 s on 16 vCPUs (AMD EPYC).", "r²SCAN+rVV10 first steps from several poses in the DFT code, 4 runs (111 atoms): 914 to 1,926 s each on 8 vCPUs (AMD EPYC, Intel Xeon).", "r²SCAN+rVV10 relaxation, 6 runs (111 atoms): 292 to 2,895 s each on 8 vCPUs (AMD EPYC, Intel Xeon).", "r²SCAN+rVV10 single point, 5 runs (111 atoms): 353 to 1,281 s each on 16 vCPUs (AMD EPYC, Intel Xeon).", "rev-vdW-DF2 relaxation, 2 runs (111 atoms): 553 to 1,193 s each on 8 vCPUs (AMD EPYC, Intel Xeon).", "rev-vdW-DF2 single point, 2 runs (111 atoms): 218 to 275 s each on 16 vCPUs (Intel Xeon).", "vdW-DF2 relaxation, 2 runs (111 atoms): 730 to 1,244 s each on 8 vCPUs (AMD EPYC).", "vdW-DF2 single point, 2 runs (111 atoms): 368 to 465 s each on 16 vCPUs (Intel Xeon)."]}